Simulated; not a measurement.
{"material": "amorphous SiO₂/largely crystalline HfO₂ with an oxide layer of 50% Sn and 50% Zr", "family": "dipole layers between amorphous silica and largely crystalline hafnia", "design": {"dopant": "Zr", "codopant": "Sn", "share": 50}, "added_cations_1e14_per_cm2": {"Sn": 3.63, "Zr": 3.63}, "method": "Learned potentials made this structure. NEP89 quenched the two films, and PET-MAD relaxed them, and then, with every mass set to 25 u, melted the middle of the stack at 5000 K, held it at 3200 K for 4.5 ps, cooled it to 1400 K in 9 ps and then to 100 K, and relaxed it. r²SCAN at 500 eV (PAW, Γ point, dipole correction) then relaxed it for up to 12 steps, towards 0.12 eV/Å. Atoms tagged 0 stayed where the potentials put them, and those tagged 2 moved as one body. The undoped stacks' and crystalline oxides' values were calculated beforehand in the DFT code, with the same PAW files. A threshold shift is the vacuum step of a blank, which is the same stack with a layer of HfO₂, less this stack's.", "check_against_measurements": "This method missed its check: for six elements, differences between mean shifts were 0.32 V off, where 0.25 was allowed and predicting no change gives 0.44. That supports a large change's direction, and not its size. The other quantities are unchecked. No measured shift was compared for Sn. No measured shift was compared for Zr.", "limits": "There is no silicon channel, gate metal or fixed charge, and the layer was put at the interface by hand. The potentials have no explicit long-range electrostatics. PET-MAD's energies favour large dipoles more than r²SCAN's do, so it probably exaggerates differences between layers. The slab's free faces can set its gap. The melt's height is fixed by an assumed volume for each oxide, which the added thickness mostly repeats.", "note": "This is one small glass. Its step scatters from glass to glass by 0.6 to 1.2 V, depending on the layer, so only the mean of many is a prediction. A state's shares are as the DFT code divides it among the atoms, and another division would give other shares.", "zero_of_the_shifts": "The blank only adds HfO₂ to HfO₂, which should shift nothing, yet its vacuum step lies 0.26 ± 0.05 V from that of the stack with no layer, for an unknown cause. So the zero of these shifts is unsure by about that much, and those from the blank were mostly more negative than the measured ones. This layer's mean shift is negative from the blank and positive from the stack with no layer, so the calculation doesn't show which way it moves a threshold.", "threshold_shift_of_all_cells_V": {"mean": -0.092, "standard_error": 0.066, "cells": 121, "mean_from_the_stack_with_no_layer": 0.193}, "r2SCAN": {"vacuum_step_hafnia_less_silica_eV": -2.355, "slab_gap_eV": 0.315, "highest_filled_state_shares": {"O": 0.93, "Si": 0.07, "Hf": 0.0, "Sn": 0.0, "Zr": 0.0}, "lowest_empty_state_shares": {"O": 0.58, "Si": 0.03, "Hf": 0.03, "Sn": 0.34, "Zr": 0.03}, "threshold_shift_V": 0.811, "largest_force_left_eV_per_angstrom": 0.089, "dopants": {"Sn": {"effective_coordination_number": 5.04, "oxygen_bond_angstrom": 2.031, "share_of_its_oxygens_on_Si": 0.29, "share_of_its_oxygens_on_Hf": 0.59}, "Zr": {"effective_coordination_number": 4.54, "oxygen_bond_angstrom": 2.029, "share_of_its_oxygens_on_Si": 0.47, "share_of_its_oxygens_on_Hf": 0.53}}, "Si_O_Si_bridges": 42, "oxygens_on_one_Si": 13, "O_O_bonds": 0}, "structure_from_the_learned_potentials": {"cell_angstrom": [10.5, 10.5, 29.0], "elements": "O Si Si Si O O O Si O O O O O O O Si O O Si Si O O Si O O Si O O Si O Si O Si O Si O O O Si O O O O O Si Si O O O Si O O O O Si O O Si O O O O O Si O Si O Si Si Si O O O O O Hf O Hf O O Hf Hf Hf Hf Hf O O O Hf O O O O Hf O Hf O O O O O O O O O O O O O Hf O Hf Hf O Hf Hf O O O O Hf Hf O O O Hf O O Hf O Hf Hf Hf O O O Hf O O O O Hf O O O O O O O O Sn Sn O O Zr O Sn O O Sn O Zr O Zr O Zr O O", "tags": "111010100110101011000100100011101000011111101111011010101000010100111010111121111111212121222221221212221222122122211111211122211122221122122121111111111111111111111111", "positions_angstrom": [[9.908, 9.761, 14.621], [7.495, 9.744, 9.987], [0.684, 8.379, 11.422], [6.634, 8.382, 7.276], [1.919, 9.765, 15.872], [3.826, 2.789, 8.591], [9.081, 10.053, 9.775], [9.465, 2.589, 8.044], [0.504, 2.255, 7.58], [8.329, 3.94, 10.169], [2.354, 6.966, 7.858], [0.215, 10.23, 7.537], [7.483, 8.792, 11.29], [9.564, 5.928, 5.856], [6.845, 0.641, 10.476], [0.152, 10.073, 5.902], [8.716, 3.669, 12.528], [6.137, 4.975, 11.255], [8.408, 1.641, 5.607], [4.251, 2.934, 7.051], [5.741, 6.997, 7.278], [4.394, 10.448, 11.152], [5.97, 5.375, 7.199], [7.142, 5.053, 6.135], [7.96, 6.489, 10.216], [5.689, 0.572, 5.869], [8.088, 7.968, 6.733], [10.138, 7.206, 8.167], [10.115, 0.562, 10.473], [9.853, 7.576, 11.806], [7.195, 5.057, 10.028], [8.391, 1.663, 7.242], [3.697, 2.944, 10.196], [6.766, 9.087, 8.718], [2.854, 0.858, 5.915], [1.548, 0.157, 5.242], [4.211, 0.313, 5.199], [1.108, 0.675, 9.764], [1.137, 7.046, 8.813], [7.053, 4.396, 14.318], [5.154, 2.544, 10.804], [8.378, 7.762, 16.305], [3.043, 4.376, 10.54], [4.683, 4.481, 6.752], [9.404, 3.189, 11.13], [5.104, 0.546, 14.254], [7.579, 6.814, 12.877], [9.558, 2.082, 9.649], [3.076, 2.492, 5.99], [8.574, 3.876, 14.101], [0.92, 5.795, 9.87], [6.43, 4.784, 8.634], [0.447, 3.706, 11.223], [9.149, 4.119, 7.647], [8.255, 7.395, 11.534], [2.651, 0.53, 7.525], [4.441, 1.542, 15.43], [9.586, 7.378, 6.633], [9.504, 0.503, 5.208], [8.792, 3.213, 5.208], [6.974, 1.133, 5.018], [2.746, 1.97, 11.116], [6.045, 9.573, 6.363], [5.56, 1.069, 11.344], [5.433, 1.809, 6.906], [8.686, 4.574, 6.153], [3.634, 10.489, 13.696], [2.734, 6.857, 13.076], [1.559, 4.88, 10.998], [1.196, 0.878, 8.159], [5.858, 1.209, 12.966], [10.424, 8.464, 5.736], [8.378, 2.749, 20.302], [9.558, 1.494, 11.804], [1.294, 2.673, 20.22], [10.085, 9.005, 16.503], [10.128, 1.32, 22.167], [3.116, 4.158, 19.847], [4.904, 7.938, 20.242], [8.471, 5.238, 19.686], [8.25, 1.248, 18.264], [10.07, 9.187, 19.866], [1.426, 1.392, 18.582], [6.645, 9.219, 19.893], [6.628, 5.099, 23.555], [4.847, 10.5, 20.172], [4.879, 9.051, 23.92], [4.884, 5.202, 20.085], [4.879, 7.683, 22.449], [1.366, 0.009, 20.118], [3.124, 3.848, 21.969], [6.628, 6.566, 22.161], [10.131, 3.848, 21.972], [10.127, 5.097, 23.558], [3.126, 1.319, 22.164], [10.093, 3.973, 19.853], [4.875, 3.801, 23.92], [1.38, 9.047, 23.921], [6.764, 7.851, 18.35], [10.127, 6.567, 22.165], [3.127, 0.247, 18.222], [1.38, 3.8, 23.932], [1.377, 0.99, 23.982], [8.378, 0.994, 23.981], [6.407, 5.379, 18.149], [8.374, 6.245, 23.979], [6.635, 3.846, 21.972], [4.879, 0.992, 23.974], [9.876, 4.677, 14.667], [4.878, 2.432, 22.448], [6.635, 9.096, 21.966], [6.752, 9.033, 16.564], [1.377, 7.682, 22.446], [1.377, 6.244, 23.979], [8.378, 7.684, 22.447], [8.289, 6.209, 17.871], [4.931, 2.708, 20.304], [9.863, 7.689, 18.47], [3.11, 8.063, 18.325], [9.962, 2.485, 18.228], [10.128, 10.344, 23.552], [3.078, 9.413, 19.866], [1.314, 5.215, 20.131], [0.046, 10.277, 18.043], [3.13, 6.568, 22.165], [6.63, 10.347, 23.551], [10.13, 9.096, 21.965], [1.36, 7.972, 20.249], [6.663, 4.034, 19.78], [8.336, 8.115, 20.44], [1.377, 2.435, 22.456], [8.38, 2.436, 22.454], [3.127, 10.344, 23.551], [8.383, 3.802, 23.93], [1.262, 2.132, 16.415], [1.42, 1.292, 13.57], [3.127, 5.096, 23.556], [6.632, 1.318, 22.161], [6.235, 10.393, 18.068], [4.88, 6.244, 23.982], [8.381, 9.05, 23.922], [4.877, 6.665, 18.61], [3.127, 9.096, 21.964], [8.362, 0.006, 19.764], [4.322, 6.61, 12.887], [0.401, 10.01, 11.704], [2.504, 6.976, 14.647], [3.149, 2.709, 18.434], [8.959, 2.352, 14.805], [1.101, 7.512, 16.763], [9.958, 0.966, 13.762], [2.966, 8.098, 16.206], [1.828, 5.695, 12.389], [4.929, 7.766, 16.51], [6.064, 5.63, 13.046], [1.177, 8.318, 9.917], [1.339, 6.655, 18.625], [8.449, 4.478, 16.861], [3.114, 5.578, 18.271], [2.496, 1.051, 15.287], [0.125, 5.109, 17.938], [4.81, 1.412, 18.716], [6.02, 9.939, 14.938], [2.587, 0.227, 11.907], [2.057, 8.258, 12.362], [10.229, 3.834, 16.44], [6.632, 2.483, 18.342], [8.367, 10.37, 16.772]]}, "structure_after_r2SCAN": {"cell_angstrom": [10.5, 10.5, 29.0], "elements": "O Si Si Si O O O Si O O O O O O O Si O O Si Si O O Si O O Si O O Si O Si O Si O Si O O O Si O O O O O Si Si O O O Si O O O O Si O O Si O O O O O Si O Si O Si Si Si O O O O O Hf O Hf O O Hf Hf Hf Hf Hf O O O Hf O O O O Hf O Hf O O O O O O O O O O O O O Hf O Hf Hf O Hf Hf O O O O Hf Hf O O O Hf O O Hf O Hf Hf Hf O O O Hf O O O O Hf O O O O O O O O Sn Sn O O Zr O Sn O O Sn O Zr O Zr O Zr O O", "tags": "111010100110101011000100100011101000011111101111011010101000010100111010111121111111212121222221221212221222122122211111211122211122221122122121111111111111111111111111", "positions_angstrom": [[9.548, 9.823, 14.638], [7.426, 9.763, 10.001], [0.551, 8.394, 11.436], [6.634, 8.382, 7.276], [1.61, 9.832, 15.832], [3.826, 2.789, 8.591], [8.997, 10.092, 9.76], [9.465, 2.589, 8.044], [0.504, 2.255, 7.58], [8.251, 3.942, 10.175], [2.395, 7.162, 7.929], [0.215, 10.23, 7.537], [7.421, 8.823, 11.314], [9.564, 5.928, 5.856], [6.737, 0.631, 10.52], [0.152, 10.073, 5.902], [8.751, 3.757, 12.515], [6.033, 5.009, 11.229], [8.408, 1.641, 5.607], [4.251, 2.934, 7.051], [5.741, 6.997, 7.278], [4.248, 10.47, 11.121], [5.97, 5.375, 7.199], [7.142, 5.053, 6.135], [7.887, 6.507, 10.243], [5.689, 0.572, 5.869], [8.088, 7.968, 6.733], [10.138, 7.206, 8.167], [10.034, 0.585, 10.459], [9.739, 7.577, 11.853], [7.137, 5.075, 10.042], [8.391, 1.663, 7.242], [3.662, 2.994, 10.186], [6.766, 9.087, 8.718], [2.854, 0.858, 5.915], [1.548, 0.157, 5.242], [4.211, 0.313, 5.199], [1.055, 0.683, 9.778], [1.154, 7.16, 8.819], [6.849, 4.34, 14.208], [5.091, 2.56, 10.828], [7.912, 7.81, 16.336], [3.015, 4.429, 10.516], [4.683, 4.481, 6.752], [9.367, 3.226, 11.098], [4.788, 0.594, 14.239], [7.425, 6.821, 12.883], [9.525, 2.102, 9.634], [3.076, 2.492, 5.99], [8.39, 3.894, 14.049], [0.941, 5.944, 9.942], [6.43, 4.784, 8.634], [0.413, 3.731, 11.109], [9.149, 4.119, 7.647], [8.146, 7.407, 11.566], [2.651, 0.53, 7.525], [4.115, 1.62, 15.386], [9.586, 7.378, 6.633], [9.504, 0.503, 5.208], [8.792, 3.213, 5.208], [6.974, 1.133, 5.018], [2.672, 2.049, 11.11], [6.045, 9.573, 6.363], [5.432, 1.064, 11.356], [5.433, 1.809, 6.906], [8.686, 4.574, 6.153], [3.345, 10.558, 13.64], [2.554, 6.832, 13.131], [1.527, 4.918, 10.988], [1.196, 0.878, 8.159], [5.653, 1.194, 12.993], [10.424, 8.464, 5.736], [7.895, 2.845, 20.329], [9.448, 1.541, 11.77], [0.804, 2.768, 20.241], [9.62, 9.044, 16.499], [9.636, 1.438, 22.198], [2.634, 4.25, 19.883], [4.419, 8.044, 20.268], [8.002, 5.314, 19.698], [7.744, 1.329, 18.28], [9.603, 9.249, 19.88], [0.959, 1.444, 18.601], [6.181, 9.314, 19.928], [6.136, 5.217, 23.586], [4.374, 10.597, 20.219], [4.387, 9.169, 23.951], [4.413, 5.302, 20.119], [4.387, 7.801, 22.48], [0.895, 0.101, 20.156], [2.631, 3.966, 22.0], [6.135, 6.684, 22.192], [9.639, 3.966, 22.004], [9.635, 5.215, 23.589], [2.633, 1.437, 22.195], [9.63, 4.046, 19.882], [4.382, 3.919, 23.951], [0.888, 9.165, 23.952], [6.313, 7.921, 18.416], [9.634, 6.685, 22.196], [2.673, 0.314, 18.261], [0.887, 3.918, 23.963], [0.884, 1.108, 24.013], [7.885, 1.112, 24.012], [5.929, 5.447, 18.163], [7.882, 6.363, 24.01], [6.142, 3.964, 22.003], [4.386, 1.11, 24.005], [9.578, 4.744, 14.766], [4.386, 2.55, 22.48], [6.143, 9.214, 21.997], [6.304, 9.092, 16.626], [0.885, 7.8, 22.478], [0.884, 6.362, 24.01], [7.886, 7.802, 22.478], [7.806, 6.252, 17.88], [4.446, 2.818, 20.343], [9.412, 7.694, 18.509], [2.62, 8.13, 18.357], [9.495, 2.487, 18.251], [9.635, 10.462, 23.584], [2.605, 9.496, 19.893], [0.836, 5.326, 20.198], [-0.347, 10.255, 18.051], [2.637, 6.686, 22.196], [6.138, 10.465, 23.582], [9.638, 9.214, 21.996], [0.885, 8.062, 20.278], [6.187, 4.124, 19.806], [7.862, 8.215, 20.468], [0.885, 2.553, 22.487], [7.887, 2.554, 22.485], [2.634, 10.462, 23.582], [7.89, 3.92, 23.962], [0.89, 2.137, 16.443], [1.164, 1.399, 13.566], [2.634, 5.214, 23.587], [6.139, 1.436, 22.193], [5.784, 10.484, 18.112], [4.387, 6.362, 24.013], [7.889, 9.168, 23.954], [4.408, 6.755, 18.648], [2.635, 9.214, 21.995], [7.913, 0.092, 19.768], [4.149, 6.65, 12.94], [0.255, 10.036, 11.733], [2.286, 6.935, 14.703], [2.67, 2.786, 18.488], [8.722, 2.38, 14.761], [0.65, 7.566, 16.749], [9.732, 0.993, 13.727], [2.533, 8.134, 16.23], [1.75, 5.589, 12.466], [4.491, 7.855, 16.611], [5.885, 5.653, 13.017], [1.055, 8.439, 9.938], [0.862, 6.727, 18.649], [8.046, 4.52, 16.903], [2.642, 5.657, 18.317], [2.174, 1.124, 15.282], [-0.248, 5.092, 17.997], [4.333, 1.496, 18.769], [5.621, 9.961, 14.988], [2.427, 0.29, 11.806], [1.876, 8.196, 12.404], [9.84, 3.841, 16.494], [6.14, 2.574, 18.38], [7.934, 10.415, 16.819]]}, "run_times": ["melt and quench of 2 cells with the learned potential PET-MAD, 64 runs (168 atoms): 2,034 to 7,077 s each on 4 vCPUs (AMD EPYC, Intel Xeon).", "r²SCAN relaxation, 127 runs (168 atoms): 129 to 1,223 s each on 16 vCPUs (AMD EPYC, Intel Xeon).", "HSE06 single point, 4 runs (168 atoms): 592 to 696 s each on 16 vCPUs (AMD EPYC, Intel Xeon)."]}